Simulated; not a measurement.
{"formula": "WS2", "space_group": "P6_3/mmc", "property": "doping limits", "method": {"name": "r²SCAN+rVV10 supercells of the charged native defects, at one k-point, corrected for their size, and set against HSE06's band edges", "program": "VASP 6.6.1, with our DFT code for the band edges and the permittivity, and pydefect 0.10.1 for the correction", "known_error": "Where two crystals' limits differed by 0.75 eV or more, the one with the lower value had reached the higher measured carrier density in 26 of 26 p-type pairs, mostly against three oxides, and 36 of 47 n-type ones, and in wide gaps the limits can be too hopeful by 0.7 eV or more."}, "notes": ["The limits are from vacancies of W and S; interstitial W and S; the antisites S on W and W on S. Net charges are in brackets, with any spin. With its electrons paired, each is taken at its usual charges, or, if it has none, at growing charges of both signs, up to one that is too great for it, and beyond 4 only as far as its ions' full charges lead. Unpaired electrons are tried where one of those states has a level for them. A listed state needn't be the defect's stable one anywhere in the gap, and at a high charge may include carriers that the host traps beside it. The supercell has 54 atoms, and its images lie 9.5 Å apart. There, at one mean-value k-point, away from Γ, VASP relaxed 44 defect structures with PBEsol, and then, with r²SCAN+rVV10, each defect's best at each charge that it held. A relaxation stops, often at its first step in the second functional, once it is predicted to gain under 4 meV more in the first or 8 meV in the second, and that gain is counted. One that runs out of steps may have up to 50 meV left. The size correction (after Kumagai and Oba) uses a static permittivity of 5.2 to 13.2 by axis.", "A limit is the Fermi level at which the first of these native defects costs nothing, and says nothing of whether a dopant dissolves or is shallow.", "The remaining notes are on the crystal's structure and ground state.", "A crystal with this formula and space group has been made, but this one began from another, predicted structure, and needn't have the same arrangement of atoms.", "The gap in r²SCAN+rVV10 is typically 20 to 30% too narrow, by our tests."], "caution": "Some of these results are doubtful; see the notes after them.", "structure": {"cell": {"a": 3.173, "c": 12.623}, "sites": [["W", "2b", 0, 0, 0.25], ["S", "4f", "1/3", "2/3", 0.1263]], "relaxed_in": "r²SCAN+rVV10", "starting_structure": "a calculated one from the Open Quantum Materials Database"}, "values": {"host_band_gap_eV": 1.66, "p_type_limit_above_valence_band_eV": -1.6, "n_type_limit_below_conduction_band_eV": -1.03, "growth_for_these_limits": "the best for each doping", "are_only_lower_bounds": true}, "ground_state": {"method": "r²SCAN+rVV10", "program": "our DFT code", "energy_above_hull_meV_per_atom": 6, "magnetic_order": "none"}, "notes_on_the_results": {"notes": ["Aligned by the mean electrostatic potential, HSE06's valence-band top lies 0.23 eV below r²SCAN+rVV10's, and its conduction-band bottom 0.19 eV above r²SCAN+rVV10's, whose gap is 1.23 eV with the supercell's settings. These values leave out spin–orbit coupling, which narrows the ground state's gap by 0.06 eV. The chemical potentials are bounded by the crystal's competing phases, calculated in our DFT code with r²SCAN+rVV10 at 0 K. Any lower form of its own formula is ignored.", "p-type limit: −1.60 eV, counted from the valence-band top into the gap, and so inside the band. Only with the Fermi level there would interstitial W (3+, spin 1/2) cost nothing. This is in the growth that favours p-type doping most, with chemical potentials, counted from the elements at 0 K, of −2.73 eV for W and 0.00 eV for S, in equilibrium with elemental S.", "In that growth, with the Fermi level at the valence-band top, the formation energies, in the order in which the donors would pin it, are 4.80 eV for interstitial W (3+, spin 1/2), 4.74 eV for interstitial W (2+), 8.35 eV for W on S (2+), 5.56 eV for interstitial W (+, spin 1/2) and 8.29 eV for W on S (+, spin 1/2). Where a defect costs more at a greater charge, by these energies it never takes that charge with the Fermi level in the gap. Interstitial W (3+, spin 1/2) has 6 S at 2.41 Å.", "n-type limit: −1.03 eV, counted from the conduction-band bottom into the gap, and so inside the band. Only with the Fermi level there would the S vacancy (2−) and the W vacancy (4−) cost nothing. This is in the growth that favours n-type doping most, with chemical potentials, counted from the elements at 0 K, of −0.83 eV for W and −0.95 eV for S.", "In that growth, with the Fermi level at the conduction-band bottom, the formation energies, in the order in which the acceptors would pin it, are 2.07 eV for the S vacancy (2−), 4.13 eV for the W vacancy (4−), 4.04 eV for the W vacancy (3−, spin 1/2), 6.17 eV for W on S (4−, spin 1), 5.67 eV for W on S (3−, spin 3/2), 1.92 eV for the S vacancy (−, spin 1/2), 4.72 eV for interstitial S (2−), 5.39 eV for S on W (2−), 6.91 eV for W on S (2−), 5.60 eV for S on W (−, spin 1/2) and 6.41 eV for W on S (−, spin 1/2). Where a defect costs more at a greater charge, by these energies it never takes that charge with the Fermi level in the gap. For a lower form of W on S (2−) there is only a rough estimate from PBEsol, by which it would pin the Fermi level later. Around the S vacancy (2−), its 3 nearest W (at first 2.41 Å away) move about 0.05 Å inwards.", "The S vacancy (2+), the S vacancy (+), interstitial W (4+), S on W (2+), S on W (+), W on S (4+) and W on S (3+) are left out, since each doesn't hold that charge here, and takes electrons from the valence band or from distant atoms. Interstitial S (−), S on W (4−) and S on W (3−) are left out, since each doesn't hold that charge here, and gives electrons to the conduction band or to distant atoms. Whether a defect holds a charge was tested only in PBEsol or r²SCAN, so a state that is left out might be held with the Fermi level between r²SCAN's band edge and HSE06's. Both limits lie beyond r²SCAN's own band edges, so such a state could pin the Fermi level sooner. A hole or an electron in a wide orbital that is made of a band's own states is taken to move with that band's edge from r²SCAN to HSE06. The formation energies above include that change, which is 0.76 eV for W on S (2−), 0.38 eV for W on S (4−, spin 1), 0.19 eV for W on S (−, spin 1/2) and 0.38 eV for W on S (3−, spin 3/2). Far inside a band, a charge state that wasn't calculated can form first. So may one that the defect doesn't hold at the band's edge. Such a limit can therefore be too hopeful, by up to about 1 eV.", "A separate study of interstitial W found a state at a charge of +4 that isn't counted here. In the same growth it would put the p-type limit at −1.31 eV, so the one that is given may be too hopeful.", "The remaining notes are on the crystal's structure and ground state.", "The crystal lies 6 meV per atom above another structure of this formula, a measured one (COD 9012191) in space group P6_3/mmc too but with its atoms arranged differently."]}, "run_times": {"this_property": ["Our DFT code, r²SCAN single point, 2 runs (6 atoms): 3 s (98 k-points) and 4 s (432 k-points) on 4 vCPUs (AMD EPYC).", "Our DFT code, r²SCAN single point with band energies, 4 runs (6 atoms): from 3 s (98 k-points, bands at 14 k-points) to 6 s (243 k-points, bands at 4 k-points) on 4 vCPUs (AMD EPYC), summing to 19 s.", "Our DFT code, HSE06 single point with band energies (6 atoms, 243 k-points, bands at 4 k-points): 52 s on 16 vCPUs (AMD EPYC).", "Our DFT code, r²SCAN DFPT Γ-point phonons, permittivity and Born charges with their ground state (6 atoms, 243 k-points, further k-points of its own for the field's response): 17 s on 16 vCPUs (AMD EPYC).", "pydefect, finite-size charge corrections, 61 runs: 2 to 3 s each on 4 vCPUs, summing to 2.4 min.", "Its runs, timed or not, include those on the perfect crystal, and any on an element, but not those behind its hull of competing phases."]}}